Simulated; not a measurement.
{"formula": "V6MoFe", "space_group": "P4/mmm", "property": "magnetic ground state among collinear orders", "method": {"name": "r²SCAN", "program": "dft", "known_error": "On metals of V to Ni other than oxides and halides in our tests, it told rightly whether a magnet has a net moment or is an antiferromagnet in 82 of 96, made strong magnets' net moments 14% too large on average, and gave moments to 13 of 22 that have no magnetic order. Its competing phases and elements may have used any of our builds. Put on one zero, their energies agreed within 0.13 meV per atom in nine of ten, but about one magnetic run in fifty ended in another state."}, "notes": ["The moments are spins alone, and a site's is that within a sphere whose radius is about 0.4 of its atom's shortest bond.", "A label such as V1 counts that element's sites, in the structure's order.", "r²SCAN puts the magnetic metals Cr, Fe and Co too low in energy beside many of their compounds, so one that has been made can seem unstable, most of all where that element is among its competing phases.", "Plain r²SCAN's moments in the antiferromagnetic metals that we tested were about right where the measured ones are large, but 1 to 2 μB too high where those are about 2 μB or less. Plain r²SCAN also gives moments, small or large, to many metals that have no magnetic order."], "caution": "Some of these results are doubtful; see the notes after them.", "structure": {"cell": {"a": 4.203, "c": 5.987}, "sites": [["V", "1a", 0, 0, 0], ["V", "1d", 0.5, 0.5, 0.5], ["V", "4i", 0, 0.5, 0.2452], ["Mo", "1b", 0, 0, 0.5], ["Fe", "1c", 0.5, 0.5, 0]], "relaxed_in": "r²SCAN", "starting_structure": "a calculated one from the Open Quantum Materials Database"}, "values": {"magnetic_order": "antiferromagnetic", "kind_of_order_is_decided_in_this_method": true, "net_moment_μB_per_formula_unit": 0.0, "site_moments_μB": {"V1": [0.82, -0.82], "V3": [0.59, -0.59], "Fe": [1.79, -1.79]}, "list_of_orders": [{"order": "the ground state's order (spins opposed in none of the Fe–Fe pairs at 4.20 Å, none of the V1–V1 pairs at 5.94 Å and all at 5.98 Å)", "energy_meV_per_magnetic_atom": -2.7}, {"order": "parallel spins on Fe with V3 opposed (0.5 μB on only half of the V)", "energy_meV_per_magnetic_atom": 0}, {"order": "spins opposed in all of the V2–V2 pairs at 4.20 Å and all of the Fe–Fe pairs at 4.20 Å", "energy_meV_per_magnetic_atom": 4.5}]}, "ground_state": {"method": "r²SCAN", "program": "dft", "energy_above_hull_meV_per_atom": 32}, "notes_on_the_results": {"notes": ["By their coarse meshes of k-points, the list's energies can be several meV off.", "Spins are opposed in all of the Fe–V3 pairs at 2.56 Å and in all of the V1–V3 pairs at 2.56 Å. The spins form alternating (001) layers, 1.5 to 3.1 Å apart.", "This is the lowest state found from 42 collinear starts. The list's distances and energies, per magnetic atom, are from rougher runs with fewer k-points, on the structure relaxed from parallel spins. With the two compared states relaxed and with the full k-points, this state lies 4.2 meV per magnetic atom below the state whose large Fe spins are parallel. The list leaves out further states, from +8.1 up. The atoms that count as magnetic here are 5/6 of the V and all of the Fe."]}}